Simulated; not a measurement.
{"material": "amorphous Ga₂₉As₂₁Ge₁₁Se₃₉", "nominal_atomic_percent": {"As": 21.0, "Ga": 29.0, "Ge": 11.0, "Se": 39.0}, "how_its_cells_were_made": "A learned potential (a NEP) cooled 6 melts of about 100 atoms (starting temperature 1200 K) at 0.7 K/ps, under 0.3 GPa, and another, PET-MAD, annealed them. VASP, in r²SCAN+rVV10 without spin, then relaxed each glass's atoms and volume at 0 K. The melts were cooled under a load, which was chosen to bring six trial glasses near their measured densities. So fast a quench leaves more disorder than a real glass has, and the composition may really crystallise or unmix.", "cell": "Number 4 of 6. One cell's values scatter about the glass's.", "atoms_in_the_cell": {"As": 21, "Ga": 29, "Ge": 11, "Se": 39}, "structure": {"method": "A learned potential's quench, last relaxed in r²SCAN+rVV10 by our DFT code.", "cubic_cell_side_angstrom": 13.794, "positions_angstrom": {"As": [[4.4, 10.35, 11.23], [8.15, 9.98, 12.56], [5.18, 4.42, 1.92], [2.38, 10.45, 4.04], [12.54, 10.22, 12.69], [5.41, 3.36, 7.36], [8.27, 0.24, 13.63], [11.28, 9.88, 10.61], [8.32, 3.54, 0.63], [8.07, 1.48, 1.94], [0.01, 3.8, 11.96], [4.83, 4.0, 4.34], [13.38, 13.49, 11.38], [6.14, 5.65, 7.24], [7.31, 6.69, 0.13], [11.6, 11.84, 0.53], [12.37, 0.31, 13.49], [5.95, 10.96, 13.0], [7.46, 5.25, 2.17], [0.85, 9.97, 2.17], [2.72, 0.25, 4.21]], "Ga": [[10.26, 0.95, 12.35], [6.17, 2.23, 9.47], [2.97, 3.4, 7.58], [9.76, 6.56, 0.15], [9.29, 11.26, 6.88], [3.6, 12.19, 2.81], [2.49, 4.35, 3.83], [0.71, 11.34, 11.71], [0.93, 6.63, 6.61], [5.65, 2.0, 1.69], [13.37, 8.78, 9.8], [0.74, 5.6, 10.42], [0.44, 7.66, 2.86], [7.56, 8.46, 5.67], [8.41, 5.17, 6.3], [7.26, 2.08, 6.33], [6.82, 9.95, 2.82], [1.35, 4.6, 0.2], [12.11, 12.39, 4.79], [3.5, 8.34, 4.52], [11.52, 4.4, 12.42], [3.92, 4.09, 11.54], [9.44, 11.89, 13.2], [11.17, 8.5, 5.34], [10.17, 2.92, 8.93], [12.91, 7.76, 13.0], [3.7, 13.62, 6.4], [12.03, 13.54, 7.85], [7.28, 5.55, 9.37]], "Ge": [[4.72, 1.6, 3.87], [6.16, 13.34, 12.51], [3.57, 12.43, 9.87], [7.94, 8.77, 8.16], [2.73, 10.92, 12.9], [0.53, 1.86, 10.25], [4.42, 0.85, 13.66], [8.09, 8.88, 0.97], [0.31, 1.22, 4.75], [1.74, 10.42, 6.73], [11.76, 12.25, 9.94]], "Se": [[2.63, 6.66, 3.0], [9.67, 5.21, 8.46], [9.81, 3.1, 11.33], [0.11, 12.95, 6.4], [10.58, 9.27, 7.55], [1.05, 7.76, 11.5], [5.83, 7.94, 4.0], [3.99, 11.43, 7.41], [10.41, 8.41, 1.49], [9.28, 6.99, 4.77], [3.16, 1.82, 11.85], [1.42, 3.09, 2.06], [7.53, 7.76, 10.23], [13.37, 6.28, 1.03], [10.64, 4.32, 0.95], [2.71, 12.99, 0.57], [6.4, 3.98, 11.16], [5.92, 12.13, 2.44], [9.62, 12.99, 10.84], [12.63, 0.17, 3.12], [0.84, 10.77, 9.32], [3.3, 5.7, 13.15], [13.2, 6.61, 8.54], [2.68, 9.18, 0.71], [1.27, 4.28, 6.05], [11.75, 10.27, 3.86], [7.85, 10.73, 5.01], [11.02, 6.72, 11.8], [7.73, 11.04, 8.68], [2.61, 1.13, 8.12], [2.91, 7.97, 6.87], [2.93, 5.01, 9.46], [12.37, 2.13, 8.33], [13.03, 6.91, 4.86], [8.73, 3.24, 4.94], [6.04, 0.21, 5.47], [10.24, 13.32, 6.18], [5.88, 13.63, 10.08], [8.34, 1.42, 8.43]]}}, "density": {"method": "The volume that VASP's r²SCAN+rVV10 gave after the learned potential's quench.", "known_error": "It was about 4% under the measured density in 32 chalcogenide glasses and films.", "g_per_cm3": 4.73}, "thermal_conductivity": {"method": "Calculated by the harmonic theory of Allen and Feldman, in r²SCAN+rVV10 without spin, by our plane-wave PAW DFT code. That relaxed the cell's atoms again at its volume, to 0.003 eV/Å, and found its force constants by perturbation theory, at 420 eV and Γ. They were interpolated to 4×4×4 wavevectors, with the long-ranged forces of the Born charges. A mode's diffusivity sums its couplings to the others by the heat flux, and we gave that sum's delta function a Gaussian's standard deviation of 0.5 meV, which is four spacings of the lower half of the modes. The modes have Bose–Einstein statistics, and the structure is frozen at every temperature. Anharmonicity, the long free paths of sound waves, any electrons' heat and a film's interfaces are left out.", "known_error": "It usually reads low, and it failed its check on changes. For about 35 chalcogenide glasses and films at room temperature, it gave a median of about 0.75 of the measured value, and 0.6 to 1.15 for eight in ten. Most bulk selenides read about 0.7, as did Ge₂Sb₂Te₅, the best-measured film, while one laboratory's films and two Te-rich glasses mostly read high. It followed the changes among bulk Ge–Ga–Se glasses, but among like tellurides it did worse than assuming none. Other temperatures are unchecked, and many such glasses soften or crystallise below 600 K.", "at_300_k_w_per_m_k": 0.223, "along_x_y_and_z_at_300_k_w_per_m_k": [0.209, 0.234, 0.226], "by_temperature_w_per_m_k": {"100 K": 0.188, "150 K": 0.208, "200 K": 0.216, "250 K": 0.221, "300 K": 0.223, "400 K": 0.226, "500 K": 0.227, "600 K": 0.228}}, "dielectric_response": {"method": "Perturbation theory in r²SCAN+rVV10 by our DFT code, on one shifted k-point, with the ions' part from the harmonic modes at Γ. One soft mode can dominate that part in a cell.", "known_error": "These weren't checked against measurements, and defect levels in a quenched cell's gap can inflate them. In 99 chalcogenide cells the electronic constant was a median 6% above that of a method in VASP, and the static one 9%. In this cell, the program warned that the k-points may be too few for this response.", "electronic_dielectric_constant": 8.89, "static_dielectric_constant": 13.3, "mean_born_charges_e": {"As": -0.58, "Ga": 2.34, "Ge": 1.78, "Se": -1.93}}, "run_times": ["r²SCAN+rVV10 relaxation, perturbation theory with a field and Allen–Feldman sums in our DFT code (100 atoms): 3,239 s on 16 vCPUs (AMD EPYC)."]}